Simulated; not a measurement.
{"formula": "AgBi3O6", "space_group": "P2_1/c", "property": "spin–orbit splittings at the band edges", "method": {"name": "r²SCAN with spin–orbit coupling", "program": "dft", "known_error": "In our tests on 11 semiconductors with no atom heavier than tellurium, r²SCAN's split-off energies were typically 5% under the measured ones (in Carrier and Wei, arXiv:cond-mat/0403409), while its gaps are usually too narrow, and its spin splittings have had only one test against measurement (Sakano et al., arXiv:1205.3005)."}, "notes": ["The bands, and so the gap, were made self-consistent with spin–orbit coupling, with no atom moved.", "The crystal has an inversion, which with time reversal keeps every level twofold, so no band's spins are split.", "Coordinates of k are in the reciprocal axes of the conventional cell.", "The remaining notes are on the crystal's structure and ground state.", "r²SCAN puts Cu's and Ag's filled d levels too high, so such a compound's gap is typically 0.8 to 1.5 eV too narrow, and can close."], "structure": {"cell": {"a": 5.797, "b": 6.406, "c": 9.644, "beta": 124.09}, "sites": [["Ag", "2a", 0, 0, 0], ["Bi", "2d", 0.5, 0, 0.5], ["Bi", "4e", 0.2383, 0.0408, 0.7496], ["O", "4e", 0.1276, 0.1438, 0.4477], ["O", "4e", 0.3039, 0.7054, 0.4279], ["O", "4e", 0.4165, 0.0681, 0.259]], "relaxed_in": "r²SCAN", "starting_structure": "a calculated one from the Alexandria database"}, "values": {"r²SCAN_gap_without_the_coupling_eV": 1.3, "r²SCAN_gap_with_the_coupling_eV": 1.25, "valence_top_at": "Γ", "conduction_bottom_at": "near k = (0, 0.27, 0)", "valence_spin_splitting_meV": 0, "valence_spin_splitting_coefficient_α_eV_Å": 0, "conduction_spin_splitting_meV": 0, "conduction_spin_splitting_coefficient_α_eV_Å": 0}, "ground_state": {"method": "r²SCAN", "program": "dft", "energy_above_hull_meV_per_atom": 38, "magnetic_order": "none"}, "notes_on_the_results": {"notes": ["Without the coupling, neither edge is a threefold level that lies clear of the other bands, so no split-off energy is given."]}, "run_times": {"this_property": ["r²SCAN+SOC single point with band energies (20 atoms, 36 k-points, with a search for the band edges over many further k-points): 14 s on 16 vCPUs (AMD EPYC)."]}}